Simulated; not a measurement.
{"formula": "Hf3ZrN", "space_group": "Immm", "property": "relaxed structure and formation energy", "method": {"name": "r²SCAN", "program": "dft", "known_error": "On compounds other than oxides and halides in our tests, it missed measured formation enthalpies by 0.06 eV per atom and volumes by 1.6% on average. Its competing phases and elements may have used any of our builds. Put on one zero, their energies agreed within 0.13 meV per atom in nine of ten, but about one magnetic run in fifty ended in another state."}, "notes": ["A learned potential took the relaxation's first steps, and DFT finished it. No distortion of lower symmetry was looked for, except any that an order of spins or orbitals brings, so the crystal may be unstable against one.", "The values with spin–orbit coupling rest on a further run, with no atom moved. All the others leave it out.", "The hull is built from a list of measured and predicted phases of these elements, in the same method. Most of those were relaxed by a learned potential and then loosely by DFT, which in a few left the potential's cell as it was.", "In our tests the cohesive energies of 22 transition metals missed by 0.4 eV per atom on average, and a compound carries its elements' errors in proportion.", "The states at the Fermi level are averaged over about 0.1 eV.", "A label such as Hf1 counts that element's sites, in the structure's order.", "The formation energy is relative to hcp Hf, ω-Zr (lower in r²SCAN than its usual form) and N₂ molecules."], "caution": "Some of these results are doubtful; see the notes after them.", "structure": {"cell": {"a": 6.28, "b": 6.377, "c": 9.265}, "sites": [["Hf", "4e", 0.2507, 0, 0], ["Hf", "8l", 0, 0.2522, 0.2439], ["Zr", "4f", 0.2483, 0.5, 0], ["N", "4g", 0, 0.2435, 0]], "relaxed_in": "r²SCAN", "before_relaxation": {"source": "a calculated one from the Alexandria database", "space_group": "Immm", "cell": {"a": 6.332, "b": 6.397, "c": 9.211}, "sites": [["Hf", "4e", 0.2502, 0, 0], ["Hf", "8l", 0, 0.2524, 0.2456], ["Zr", "4f", 0.2486, 0.5, 0], ["N", "4g", 0, 0.242, 0]]}}, "values": {"formation_energy_eV_per_atom": -0.734, "energy_above_hull_meV_per_atom": 112, "cohesive_energy_eV_per_atom": 6.65, "band_gap_eV": 0.0, "states_at_fermi_level_per_eV_per_atom": 0.89, "unenhanced_sommerfeld_coefficient_mJ_per_K2_per_mol_of_atoms": 2.09, "density_g_per_cm3": 11.47, "volume_Å3_per_atom": 18.55, "magnetic_order": "none", "formation_energy_with_spin_orbit_eV_per_atom": -0.735, "band_gap_with_spin_orbit_eV": 0.0, "states_at_fermi_level_with_spin_orbit_per_eV_per_atom": 0.9, "dimensions_of_bonding": 3, "is_polar": false, "nearest_neighbours_Å": {"Hf–N": 2.21, "Zr–N": 2.26}, "neighbours": {"Hf1": "2 N at 2.21 Å (89° apart), 10 Hf at 3.13 to 3.25 Å and 2 Zr at 3.19 Å", "Hf2": "1 N at 2.26 Å, 8 Hf at 3.14 to 3.25 Å and 4 Zr (2 at 3.17 and 2 at 3.27 Å)", "Zr": "2 N at 2.26 Å (93° apart), 2 Zr at 3.12 and 3.16 Å and 10 Hf (4 at 3.17, 2 at 3.19 and 4 at 3.27 Å)", "N": "4 Hf (2 at 2.21 and 2 at 2.26 Å) and 2 Zr at 2.26 Å [NHf₄Zr₂ octahedron]"}, "lowest_mixture_of_other_formulas": [{"formula": "Hf3N", "space_group": "P6_322", "share_of_atoms": 0.7, "formation_energy_eV_per_atom": -1.051, "structure_is_from": "Alexandria"}, {"formula": "HfZr2", "space_group": "P6/mmm", "share_of_atoms": 0.225, "formation_energy_eV_per_atom": -0.03, "structure_is_from": "OQMD"}, {"formula": "Zr2N", "space_group": "P4_2/mnm", "share_of_atoms": 0.075, "formation_energy_eV_per_atom": -1.38, "structure_is_from": "the Materials Project"}], "energy_above_that_mixture_meV_per_atom": 112}, "notes_on_the_results": {"notes": ["Another structure of this formula, one from Alexandria in space group Cm, lies 74 meV per atom below the crystal. That structure has a formation energy of −0.808 eV per atom and 18.8 Å³ per atom, and is listed with 10 atoms in its primitive cell. On its own mesh of k-points, that structure's gap is zero in r²SCAN.", "No lower state came from starting with parallel or opposed spins."]}, "run_times": {"relaxation_and_ground_state": ["The learned potential PET-MAD, first guess at the structure, which DFT may not use (10 atoms): 13 s on 4 vCPUs (AMD EPYC).", "r²SCAN single point, 11 runs (10 atoms): from 17 s (200 k-points, light settings) to 53 s (200 k-points, spin-polarised, light settings) on 4 vCPUs (Intel Xeon), summing to 6.6 min.", "r²SCAN single point, 6 runs (spin-polarised, light settings): from 8 s to 42 s (both of those: 10 atoms, 200 k-points) on 16 vCPUs, summing to 2.0 min.", "r²SCAN relaxation, 2 runs (10 atoms, 7 steps): 7 s (192 k-points) and 16 s (480 k-points) on 16 vCPUs (AMD EPYC).", "r²SCAN single point with band energies (10 atoms, 245 k-points, bands at 195 k-points): 12 s on 16 vCPUs (AMD EPYC).", "r²SCAN single point with density of states (10 atoms, 5×5×5 k-mesh, 10×10×10 k-mesh for the density of states): 12 s on 16 vCPUs (AMD EPYC).", "r²SCAN+SOC single point with density of states (10 atoms, 5×5×5 k-mesh, 10×10×10 k-mesh for the density of states): 37 s on 16 vCPUs (Intel Xeon).", "Together these used 83 vCPU-minutes."]}}